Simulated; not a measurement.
{"formula": "TlPb2NpO8", "space_group": "Cmmm", "property": "Mössbauer parameters", "of": {"nucleus": "237Np"}, "method": {"name": "r²SCAN", "program": "dft", "known_error": "In our tests its isomer shifts missed 6 measured ones by 6 mm/s on average, of a range of 92."}, "notes": ["The parameters are for atoms at rest. They are calculated with harder PAW data than usual. Velocities are for the γ ray of 59.54 keV. The coupling is eQVzz, for the ground level's tabulated quadrupole moment Q of +3886 mb (Stone, IAEA, INDC(NDS)-0833, 2021).", "The isomer shift is against NpAl₂, from the density at the nucleus by a straight line that is fitted to the measured shifts of 6 sites. So few sites, of which only one is in a metal, make the known error itself unsure. The one of Np(VI) was missed by 16 mm/s when it was left out of the fit. We haven't compared this nucleus's calculated couplings with measured ones.", "Spin–orbit coupling is left out, which can move the gradients at and beside Tl, Pb and Np. In our tests it moved some heavy elements' by next to nothing, and Bi's in Bi₂Se₃ by over half.", "The gradients are those of the magnetic state, whose order, uneven filling of the orbitals or slight distortion can give a site a gradient or an asymmetry that the structure's symmetry forbids.", "The line was fitted to shifts from −57 to +35 mm/s, so one outside that range may be further off.", "The remaining notes are on the crystal's structure and ground state.", "A partly filled 5f shell has several states in r²SCAN, and a calculation can end in one that is up to 0.1 eV per atom above the lowest, with another gap and another ranking of the magnetic orders.", "The ground state's moments on neptunium are the spins alone, without the orbital moments that spin–orbit coupling brings. The real moments on neptunium, and their order, may be quite different, or they may vanish.", "r²SCAN can give a metal moments that are too large, or that the real one lacks, and can choose the wrong order."], "caution": "The crystal's structure or ground state is in some doubt; see the notes after the results.", "values": {"sites": {"Np": {"isomer_shift_mm_per_s": -59, "quadrupole_coupling_mm_per_s": null}}}, "structure": {"cell": {"a": 7.063, "b": 7.224, "c": 6.935}, "sites": [["Tl", "2a", 0, 0, 0], ["Pb", "4l", 0, 0.5, 0.2502], ["Np", "2d", 0, 0, 0.5], ["O", "4g", 0.3043, 0, 0], ["O", "4h", 0.3003, 0, 0.5], ["O", "8n", 0, 0.1915, 0.2807]], "relaxed_in": "r²SCAN", "starting_structure": "a calculated one from the Alexandria database"}, "ground_state": {"method": "r²SCAN", "program": "dft", "energy_above_hull_meV_per_atom": 72, "magnetic_order": "ferromagnetic"}, "notes_on_the_results": {"notes": ["At Np the calculation gives a quadrupole coupling eQVzz of −35.85 mm/s, from Vzz = −18.3 along a (towards a neighbouring O) and η = 0.54, with Vzz in 10²¹ V/m².", "No quadrupole coupling is given as a value, since the f shell may be partly filled, and this calculation can't be relied on for which of its orbitals are filled.", "No hyperfine field is given, since at Np it usually comes mostly from the 5f electrons' orbital moment, which needs spin–orbit coupling.", "The remaining notes are on the crystal's structure and ground state.", "r²SCAN puts the filled 5f levels of neptunium too high and the empty ones too low, which can close a gap, and then makes its magnetic order unreliable. Such salts are usually insulators, so the real crystal may well have a gap."]}, "run_times": {"this_property": ["r²SCAN single point with electric field gradients, 2 runs (12 atoms, spin-polarised, 800 eV cutoff): 99 s (500 k-points) and 2.8 min (1,134 k-points) on 16 vCPUs (Intel Xeon)."]}}